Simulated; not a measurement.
{"formula": "InGa2", "space_group": "I4/mmm", "property": "Bader charges", "method": {"name": "r²SCAN, with Bader's analysis of the density", "program": "our DFT code", "known_error": "In our tests on over 100 crystals, our DFT code's and VASP's mean charges of an element differed by 0.01 e in the median, and by about 0.3 e at most, in perchlorates, where our DFT code's match a calculation with all the electrons."}, "notes": ["A Bader charge is not an oxidation state: in a salt it's usually smaller, and in an alloy it also counts how the atoms share the space.", "Our own script averages the atoms' charges, and gives any maximum of the density on a bond between two like atoms of a non-metal or metalloid to those atoms.", "Electrons between the atoms, as in an electride, count as an atom's unless the density has a maximum there."], "values": {"mean_charges_e": {"In": 0.13, "Ga": -0.07}, "mean_basin_volumes_Å3": {"In": 23.0, "Ga": 19.6}}, "structure": {"cell": {"a": 3.157, "c": 12.491}, "sites": [["In", "2a", 0, 0, 0], ["Ga", "4e", 0, 0, 0.321]], "relaxed_in": "r²SCAN", "starting_structure": "a calculated one from the Alexandria database"}, "ground_state": {"method": "r²SCAN", "program": "our DFT code", "energy_above_hull_meV_per_atom": 120, "magnetic_order": "none"}, "notes_on_the_results": {"notes": ["The remaining notes are on the crystal's structure and ground state.", "Another structure of this formula, one from Alexandria in space group C2/m, lies 58 meV per atom below the crystal."]}, "run_times": {"this_property": ["Our DFT code, r²SCAN single point with Bader charges (3 atoms, 3,456 k-points): 23 s on 4 vCPUs (Intel Xeon)."]}}